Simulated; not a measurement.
{"formula": "LiFeGe2O6", "space_group": "C2/c", "property": "effective masses", "method": {"name": "r²SCAN+U without spin–orbit coupling or phonons, as the bare bands' conductivity masses, averaged over each edge's carriers at 300 K", "program": "The DFT code and BoltzTraP2 26.3.1"}, "notes": ["A carrier's mass is the harmonic mean over directions.", "The distance to the next band is the least at one k-point, among the states within 0.1 eV of the edge.", "The moments are held in their order, which a real crystal may have lost at 300 K. Another order, even of nearly the same energy, can halve or double a heavy mass.", "Values are capped at 50 mₑ. A heavier mass is only rough, and the interpolation's noise can make it far too light.", "These masses can depend strongly on the U, and with the same U two codes differed by a quarter in one of our tests. Real carriers in such a crystal may hop as small polarons, which are left out.", "Coordinates of k are in the reciprocal axes of the conventional cell.", "The remaining notes are on the crystal's structure and ground state.", "In our tests on oxides, the gap in r²SCAN with a U missed measured ones by 0.5 eV on average, and was about as often too wide as too narrow.", "r²SCAN+U can choose the wrong magnetic order, or give one to a crystal that really has none."], "caution": "Some of these results are doubtful; see the notes after them.", "structure": {"cell": {"a": 9.68, "b": 8.848, "c": 5.223, "beta": 102.96}, "sites": [["Li", "4e", 0, 0.2361, 0.25], ["Fe", "4e", 0, 0.6019, 0.25], ["Ge", "8f", 0.2009, 0.0921, 0.7812], ["O", "8f", 0.1124, 0.4183, 0.1263], ["O", "8f", 0.1226, 0.2534, 0.63], ["O", "8f", 0.1402, 0.0639, 0.0735]], "relaxed_in": "r²SCAN+U (U = 2.5 eV on Fe)", "starting_structure": "a calculated one from the Materials Project"}, "values": {"electron_mass_mₑ": 22, "electron_masses_by_direction_mₑ": {"at 4° from a": 14, "along b": 19, "at 4° from the normal to the ab plane": "over 50"}, "electron_density_of_states_mass_mₑ": 16, "effective_density_of_conduction_states_at_300_K_per_cm3": 1.6e+21, "conduction_bottom_at": "Γ", "distance_to_the_next_conduction_band_of_its_spin_eV": 0.0, "hole_mass_mₑ": 3.2, "hole_masses_by_direction_mₑ": {"at 15° from a": 2.0, "along b": 2.9, "at 15° from the normal to the ab plane": 14}, "hole_density_of_states_mass_mₑ": 4.0, "effective_density_of_valence_states_at_300_K_per_cm3": 2e+20, "valence_top_at": "zone-boundary point k = (1, 0, 0)", "distance_to_the_next_valence_band_of_its_spin_eV": 0.09}, "ground_state": {"method": "r²SCAN+U", "program": "dft", "energy_above_hull_meV_per_atom": 13, "magnetic_order": "antiferromagnetic"}, "notes_on_the_results": {"notes": ["Electrons, whose edge lies at Γ: 14.0 mₑ at 4° from a, 19.0 along b and 99 at 4° from the normal to the ab plane, with a harmonic mean of 22.3. Their density-of-states mass, with all bands and valleys, is 15.7 mₑ. At the edge's own wavevector, the next band of its spin lies 0.11 eV higher. Among the states within 0.1 eV of the edge, that vertical distance falls to zero.", "The remaining notes are on the crystal's structure and ground state.", "Another structure of this formula, a measured one (COD 9013617) in space group P2_1/c, lies 5 meV per atom below the crystal."], "on_the_method": {"known_error": "We have no test on magnets or on bands as narrow as its electrons' and holes', whose masses depend strongly on the functional and the U, and whose real carriers often hop as small polarons."}}, "run_times": {"this_property": ["r²SCAN+U single point with band energies, 4 runs (20 atoms, 196 k-points, spin-polarised): from 47 s (bands at 89 k-points) to 1.7 min (bands at 320 k-points) on 16 vCPUs (AMD EPYC), summing to 5.3 min.", "BoltzTraP2, band interpolation and Boltzmann transport (20 atoms, 12 bands, 347 irreducible k-points): 9 s on 4 vCPUs (AMD EPYC).", "Together these used 85 vCPU-minutes."]}}